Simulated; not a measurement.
{"formula": "Li3DySb2", "space_group": "P-3m1", "property": "Bader charges", "method": {"name": "r²SCAN, with Bader's analysis of the density", "program": "our DFT code", "known_error": "In our tests on ten compounds of lanthanides with 4f in the core, our DFT code's charge on the lanthanide was 0.03 to 0.08 e higher than VASP's, and no other element's differed by more."}, "notes": ["A Bader charge is not an oxidation state: in a salt it's usually smaller, and in an alloy it also counts how the atoms share the space.", "Our own script averages the atoms' charges, and gives any maximum of the density on a bond between two like atoms of a non-metal or metalloid to those atoms.", "Electrons between the atoms, as in an electride, count as an atom's unless the density has a maximum there.", "The values leave out spin–orbit coupling.", "The remaining notes are on the crystal's structure and ground state.", "Dy is calculated as trivalent, with its 4f electrons held in the core, so their moment and levels are left out. Its PAW file is pslibrary's, regenerated with an added f projector that was set by agreement with VASP.", "The ground state's values with spin–orbit coupling are our DFT code's without it, plus the changes that VASP finds in r²SCAN, since our DFT code can't add it with our PAW files that hold 4f electrons in the core."], "caution": "The crystal's structure or ground state is in some doubt; see the notes after the results.", "values": {"mean_charges_e": {"Li": 0.86, "Dy": 1.66, "Sb": -2.12}, "mean_basin_volumes_Å3": {"Li": 3.8, "Dy": 18.8, "Sb": 48.5}}, "structure": {"cell": {"a": 4.527, "c": 7.172}, "sites": [["Li", "1a", 0, 0, 0], ["Li", "2d", "1/3", "2/3", 0.1475], ["Dy", "1b", 0, 0, 0.5], ["Sb", "2d", "1/3", "2/3", 0.7479]], "relaxed_in": "r²SCAN", "starting_structure": "a calculated one from the Materials Project"}, "ground_state": {"method": "r²SCAN", "program": "our DFT code", "energy_above_hull_meV_per_atom": 0, "magnetic_order_without_4f_moments": "none"}, "notes_on_the_results": {"notes": ["The remaining notes are on the crystal's structure and ground state.", "The ground state's bands, in r²SCAN, touch or overlap only slightly, and that functional can close a real gap."]}, "run_times": {"this_property": ["Our DFT code, r²SCAN single point with Bader charges (6 atoms, 847 k-points): 10 s on 4 vCPUs (AMD EPYC)."]}}